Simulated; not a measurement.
{"formula": "Hf2ON2", "space_group": "P1", "property": "refractive index and optical absorption", "method": {"name": "r²SCAN by independent particles, moved to HSE06's gap, without excitons, local fields, phonons or spin–orbit coupling", "program": "dft", "known_error": "In our tests on 54 crystals with direct gaps over 1.2 eV, it missed the refractive index measured below the gap by 3% on average, while Abbe numbers were about a quarter too high, and absorption near the edge was often only half the measured."}, "notes": ["The onsets share the error of HSE06's gap. In our tests on 150 semiconductors to which it gave 1 to 4 eV, HSE06 missed the measured gap by 0.3 eV on average, and was up to about 1 eV too narrow in ionic ones.", "The remaining notes are on the crystal's structure and ground state.", "The gap in r²SCAN is typically 20 to 30% too narrow, by our tests."], "caution": "The crystal's structure or ground state is in some doubt; see the notes after the results.", "values": {"refractive_index_at_long_wavelengths": 2.49, "electronic_permittivity": 6.19, "refractive_index_at_589_nm": 2.59, "refractive_index_at_589_nm_by_polarisation": {"at 37° from a": 2.57, "at 53° from a": 2.58, "at 27° from b": 2.61}, "birefringence_at_long_wavelengths": 0.028, "birefringence_at_589_nm": 0.034, "abbe_number": 20, "onset_of_direct_absorption_at_1_per_μm_eV": 3.69, "onset_above_band_gap_eV": 0.61, "onset_of_direct_absorption_at_10_per_μm_eV": 4.15, "direct_absorption_at_589_nm_per_μm": 0, "efficiency_of_an_ideal_solar_cell_0.5_μm_thick_by_direct_absorption_percent": 1.0}, "structure": {"cell": {"a": 8.685, "b": 8.695, "c": 8.713, "alpha": 109.42, "beta": 109.41, "gamma": 109.45}, "sites": [["Hf", "1a", 0, 0, 0], ["Hf", "1a", 0.0088, 0.5004, 0.5115], ["Hf", "1a", 0.035, 0.3192, 0.7865], ["Hf", "1a", 0.2086, 0.0257, 0.7493], ["Hf", "1a", 0.2379, 0.7765, 0.0259], ["Hf", "1a", 0.248, 0.2856, 0.5373], ["Hf", "1a", 0.2938, 0.5398, 0.3222], ["Hf", "1a", 0.4663, 0.2545, 0.2869], ["Hf", "1a", 0.4872, 0.0717, 0.5678], ["Hf", "1a", 0.5033, 0.5752, 0.0769], ["Hf", "1a", 0.5313, 0.8235, 0.7955], ["Hf", "1a", 0.7201, 0.0291, 0.2481], ["Hf", "1a", 0.74, 0.2771, 0.029], ["Hf", "1a", 0.7614, 0.7867, 0.5317], ["Hf", "1a", 0.7819, 0.5367, 0.8233], ["Hf", "1a", 0.9604, 0.7484, 0.2815], ["O", "1a", 0.0176, 0.5163, 0.2604], ["O", "1a", 0.2032, 0.2513, 0.2644], ["O", "1a", 0.2937, 0.3209, 0.8064], ["O", "1a", 0.4962, 0.0143, 0.3146], ["O", "1a", 0.5102, 0.8214, 0.5187], ["O", "1a", 0.713, 0.2944, 0.2717], ["O", "1a", 0.7339, 0.74, 0.7622], ["O", "1a", 0.7861, 0.2765, 0.8027], ["N", "1a", 0.0071, 0.5563, 0.7633], ["N", "1a", 0.0182, 0.7979, 0.0791], ["N", "1a", 0.2151, 0.0132, 0.4887], ["N", "1a", 0.2335, 0.5436, 0.0713], ["N", "1a", 0.2685, 0.0314, 0.0096], ["N", "1a", 0.2846, 0.5588, 0.5775], ["N", "1a", 0.4757, 0.7737, 0.9913], ["N", "1a", 0.4797, 0.0464, 0.8064], ["N", "1a", 0.5221, 0.5122, 0.3037], ["N", "1a", 0.523, 0.3298, 0.5693], ["N", "1a", 0.6985, 0.5041, 0.0214], ["N", "1a", 0.7604, 0.8285, 0.3087], ["N", "1a", 0.8016, 0.0632, 0.0527], ["N", "1a", 0.9726, 0.0566, 0.7723], ["N", "1a", 0.9774, 0.239, 0.5027], ["N", "1a", 0.9878, 0.7477, 0.5466]], "relaxed_in": "r²SCAN", "starting_structure": "a calculated one from the Materials Project"}, "ground_state": {"method": "r²SCAN", "program": "dft", "energy_above_hull_meV_per_atom": 9, "magnetic_order": "none"}, "notes_on_the_results": {"notes": ["Every transition is moved up by 0.74 eV, which makes the least direct gap 3.12 eV, as in HSE06. The band gap in HSE06 is 3.09 eV, and without phonons nothing is absorbed between the two.", "The transition across r²SCAN's least direct gap, at Γ, is weak: its Kane energy 2|p|²/m is 0.02 eV, as a mean over polarisations. The first transition at that point whose mean Kane energy is 1 eV or more lies 1.23 eV higher.", "Direct absorption that is under 1 per μm, but can still matter in a thick piece, begins at the least direct gap of 3.12 eV.", "Some polarisation reaches 1 per μm at 3.63 eV, and at 3.77 eV all of them do, a spread of 0.13 eV. The first polarisation lies at 33° from b and the last at 5° from a, 85° apart.", "Up to 10 eV, the mean ε₂, smoothed by 0.1 eV, has peaks of 7.2 at 5.3 eV and 7.0 at 7.2 eV.", "Sunlight (AM1.5G) offers 1.4 mA/cm² above the band gap of 3.09 eV, of which a film 500 nm thick on a mirror, with no reflection at its front, absorbs 0.4. With only the radiative loss of a perfect absorber with that gap, a film's efficiency would be 1.0%.", "The remaining notes are on the crystal's structure and ground state.", "The crystal lies 9 meV per atom above another structure of this formula, one from the Materials Project in space group P1 too but with its atoms arranged differently."]}, "run_times": {"this_property": ["HSE06 single point with band energies (40 atoms, 3×3×3 k-mesh, bands at 8 k-points): 4.3 min on 32 vCPUs (Intel Xeon).", "r²SCAN single point with independent-particle optics (40 atoms, 48 k-points, 464 bands, k·p interpolation between the k-points): 95 s on 16 vCPUs (AMD EPYC).", "r²SCAN single point with independent-particle optics (40 atoms, 48 k-points, 1 k-point for the optics, 135 empty bands): 54 s on 16 vCPUs (AMD EPYC).", "Together these used 3.0 vCPU-hours."]}}